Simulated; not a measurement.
{"formula": "Nb3Cr2Mn7", "space_group": "R-3m", "property": "magnetic ground state among collinear orders", "method": {"name": "r²SCAN", "program": "dft", "known_error": "On metals of V to Ni other than oxides and halides in our tests, it told rightly whether a magnet has a net moment or is an antiferromagnet in 82 of 96, made strong magnets' net moments 14% too large on average, and gave moments to 13 of 22 that have no magnetic order. Its competing phases and elements may have used any of our builds. Put on one zero, their energies agreed within 0.13 meV per atom in nine of ten, but about one magnetic run in fifty ended in another state."}, "notes": ["The moments are spins alone, and a site's is that within a sphere whose radius is about 0.4 of its atom's shortest bond.", "A label such as Nb1 counts that element's sites, in the structure's order.", "The polarisation is averaged over about 0.1 eV.", "Moments that are too large can reverse the polarisation's sign, as they do in iron.", "r²SCAN puts the magnetic metals Cr, Fe and Co too low in energy beside many of their compounds, so one that has been made can seem unstable, most of all where that element is among its competing phases.", "In our tests r²SCAN made most magnetic metals' net moments too large, a few by over half. A weak moment can be several times too large, and even a large one may not be real."], "caution": "Some of these results are doubtful; see the notes after them.", "structure": {"cell": {"a": 5.09, "c": 23.462}, "sites": [["Nb", "3a", 0, 0, 0], ["Nb", "6c", 0, 0, 0.1424], ["Cr", "6c", 0, 0, 0.3339], ["Mn", "3b", 0, 0, 0.5], ["Mn", "18h", 0.1646, 0.8354, 0.2477]], "relaxed_in": "r²SCAN", "starting_structure": "a calculated one from the Alexandria database"}, "values": {"magnetic_order": "ferrimagnetic", "kind_of_order_is_decided_in_this_method": true, "net_moment_μB_per_formula_unit": 8.56, "magnetisation_T": 0.57, "site_moments_μB": {"Nb1": 0.5, "Nb2": -0.66, "Cr": -2.58, "Mn1": -2.68, "Mn2": 2.96}, "spin_polarisation_at_fermi_level_percent": 61, "list_of_orders": [{"order": "the ground state's order (spins opposed in all of the Mn1–Mn2 pairs at 2.41 Å, all of the Cr–Mn2 pairs at 2.49 Å and none of the Mn2–Mn2 pairs at 4.02 Å)", "energy_meV_per_magnetic_atom": 0}, {"order": "spins opposed in 5/6 of the Mn1–Mn2 pairs at 2.41 Å, 5/6 of the Cr–Mn2 pairs at 2.49 Å and 1/3 of the Mn2–Mn2 pairs at 4.02 Å", "energy_meV_per_magnetic_atom": 49}, {"order": "spins opposed in all of the Mn1–Mn2 pairs at 2.41 Å, half of the Cr–Mn2 pairs at 2.49 Å and all of the Mn2–Mn2 pairs at 4.02 Å", "energy_meV_per_magnetic_atom": 84}]}, "ground_state": {"method": "r²SCAN", "program": "dft", "energy_above_hull_meV_per_atom": 167}, "notes_on_the_results": {"notes": ["By their coarse meshes of k-points, the list's energies can be several meV off.", "Spins are opposed in all of the Mn1–Mn2 pairs at 2.41 Å and in all of the Cr–Mn2 pairs at 2.49 Å.", "This is the lowest state found from 56 collinear starts. The list's distances and energies, per Cr or Mn atom, are from rougher runs with fewer k-points, on the structure relaxed from parallel spins. Some spins of a parallel start turned over by themselves, so there is no relaxed parallel state to compare with. The list leaves out further states, from +91 up."]}}